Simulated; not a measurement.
{"formula": "WO(P2O7)", "space_group": "C2/m", "property": "dielectric response", "method": {"name": "r²SCAN perturbation theory for the field, and r²SCAN+rVV10 finite displacements for the vibrations, at 0 K", "program": "dft", "known_error": "In our tests against measurements, in r²SCAN, electronic permittivities under 5, in transition metals' compounds, were typically 10% off (4 crystals), and static ones under 20 were 4% off (85, mostly measured at room temperature)."}, "notes": ["The indices and the reflectance, at normal incidence, hold well below the gap and above the vibrations, and the polarisability is by Clausius and Mossotti's relation. A single permittivity is a mean over directions, and the single index and the reflectance follow from the mean electronic permittivity. The principal indices are listed lowest first, and the birefringence is their spread.", "Tensors have x along a and y in the plane of a and b, and a Born tensor is that of the atom at its site's listed position, with a row for each direction of the field. An element's sites are numbered in the structure's order.", "The listed frequencies are harmonic, at Γ and transverse, with each degenerate set given once. Stability away from Γ wasn't calculated.", "The values leave out spin–orbit coupling.", "The remaining notes are on the crystal's structure and ground state.", "The gap in r²SCAN+rVV10 is typically 20 to 30% too narrow, by our tests."], "structure": {"cell": {"a": 15.392, "b": 5.148, "c": 6.901, "beta": 102.55}, "sites": [["W", "4i", 0.0996, 0, 0.2943], ["P", "4i", 0.3365, 0, 0.9531], ["P", "4i", 0.3406, 0, 0.3866], ["O", "4i", 0.0126, 0, 0.7554], ["O", "4i", 0.2424, 0, 0.3611], ["O", "4i", 0.24, 0, 0.8814], ["O", "4i", 0.3733, 0, 0.1872], ["O", "8j", 0.112, 0.2648, 0.1089], ["O", "8j", 0.1142, 0.2621, 0.5012]], "relaxed_in": "r²SCAN+rVV10", "starting_structure": "a calculated one from the Materials Project"}, "values": {"static_permittivity": 9.56, "electronic_permittivity": 3.39, "ionic_permittivity": 6.17, "refractive_index": 1.84, "principal_refractive_indices": [1.75, 1.814, 1.952], "birefringence": 0.202, "reflectance_below_the_gap": 0.088, "electronic_polarisability_Å3_per_formula_unit": 14.1, "static_permittivity_tensor": [[4.83, 0, -1.04], [0, 14.0, 0], [-1.04, 0, 9.84]], "electronic_permittivity_tensor": [[3.09, 0, -0.07], [0, 3.81, 0], [-0.07, 0, 3.27]], "born_charges_e": [{"site": "W", "mean": 6.34, "tensor": [[5.1, 0, -0.16], [0, 7.83, 0], [-0.13, 0, 6.08]]}, {"site": "P1", "mean": 4.52, "tensor": [[3.39, 0, -0.65], [0, 5.43, 0], [-1.0, 0, 4.73]]}, {"site": "P2", "mean": 4.82, "tensor": [[3.95, 0, -0.17], [0, 5.25, 0], [0.36, 0, 5.26]]}, {"site": "O1", "mean": -1.2, "tensor": [[-2.1, 0, -0.28], [0, -0.73, 0], [-0.26, 0, -0.76]]}, {"site": "O2", "mean": -1.85, "tensor": [[-3.12, 0, -0.4], [0, -1.19, 0], [-0.62, 0, -1.24]]}, {"site": "O3", "mean": -1.37, "tensor": [[-1.42, 0, 0.04], [0, -1.41, 0], [0.11, 0, -1.26]]}, {"site": "O4", "mean": -2.19, "tensor": [[-1.29, 0, 0.77], [0, -1.13, 0], [0.57, 0, -4.15]]}, {"site": "O5", "mean": -2.27, "tensor": [[-1.27, -0.8, 0.46], [-1.37, -3.61, 1.51], [0.82, 1.29, -1.93]]}, {"site": "O6", "mean": -2.27, "tensor": [[-0.99, -0.24, -0.03], [-0.49, -3.42, -1.86], [-0.33, -1.51, -2.4]]}], "infrared_active_frequencies_cm-1": [98, 147, 149, 173, 202, 239, 240, 244, 269, 291, 293, 355, 374, 401, 445, 452, 477, 537, 571, 596, 607, 745, 883, 948, 969, 1023, 1132, 1149, 1248, 1308], "permittivity_that_each_adds": [0.01, 0.26, 0.43, 0.02, 0.03, 0.31, 1.2, 0.31, 0.38, 0.36, 0.43, 0.21, 0.03, 0.12, 0.03, 0.52, 0.0, 0.03, 0.0, 0.06, 0.01, 0.01, 0.47, 0.45, 0.29, 0.09, 0.01, 0.0, 0.03, 0.08], "other_optical_frequencies_cm-1": [69, 72, 79, 99, 121, 141, 177, 199, 231, 243, 250, 272, 293, 323, 363, 387, 437, 445, 465, 473, 551, 570, 606, 611, 744, 883, 948, 967, 1030, 1138, 1152, 1205, 1309], "highest_polar_longitudinal_frequency_cm-1": 1373}, "ground_state": {"method": "r²SCAN+rVV10", "program": "dft", "energy_above_hull_meV_per_atom": 0, "magnetic_order": "none"}, "notes_on_the_results": {"notes": ["Light that passes straight through the layers has indices of 1.813 and 1.952, which differ by 0.139.", "For a field straight across the layers the static permittivity is 4.63. Of the 6.17 that the ions add to the mean permittivity, 1.20 comes from the vibration at 240 cm⁻¹ (kinetic energy 74% O and 23% W) and 0.52 from that at 452 cm⁻¹ (50% O and 49% P). The lowest vibration that adds 0.1 or more is at 147 cm⁻¹ (86% O), and adds 0.26. The polar vibrations' mean frequency, weighted by what each adds and taken over inverse squares, is 268 cm⁻¹.", "The lowest optical vibration's kinetic energy is 57% W, 32% O and 11% P, and the highest one's 57% O and 43% P.", "The structure's symmetry forbids piezoelectricity."]}, "run_times": {"this_property": ["r²SCAN+rVV10 finite-difference Γ-point phonons with their ground state (22 atoms, 72 k-points): 3.6 min on 16 vCPUs (AMD EPYC).", "r²SCAN DFPT permittivity and Born charges with their ground state (22 atoms, 72 k-points, further k-points of its own for the field's response): 36 s on 16 vCPUs (AMD EPYC).", "Together these used 67 vCPU-minutes."]}}